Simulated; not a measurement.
{"formula": "La5Ag4Au", "space_group": "P4/mmm", "property": "orbital make-up of the electronic states", "method": {"name": "r²SCAN, with Löwdin's projections of the states", "program": "our DFT code", "known_error": "In our tests on 61 crystals, our DFT code and VASP agreed within 0.05 eV on a centre and 1 point on a share nine times in ten, but another choice of orbitals often changes a share by 10 to 60% of itself, and typically moves a centre by 0.1 eV, or by 0.3 for an early metal's d and 0.7 for a metal's p."}, "notes": ["Our DFT code projects the states on free atoms' orbitals, made orthogonal by Löwdin's method, and our own script averages over energy, so counts and shares are approximate.", "A shell's centre is the mean energy of the middle 80% of its filled states, over all its element's atoms, and its marks are the means around their 10% and 90% points. Its count includes its share of the bonds, so a formally empty shell has one too.", "Energies are from the Fermi level, and states are counted down to −12 eV, or −17 for La 5d. A shell may have gaps between its marks, so its centre is a mean and needn't be a level. Weight in a distant band can pull a mark far out, and the centre too.", "Densities of states are of both spins, and are converged to about 5%, except beside narrow peaks and in dips. Those at the Fermi level are averaged over about 0.1 eV, so beside a steep edge they take in its tail.", "The rest of the states lies in shells that aren't named, such as most elements' outer s, or in no orbital, as between the atoms. Most metals' empty p shells aren't projected on, so their neighbours' counts and shares take in part of that weight.", "The d shell of La is wide enough to take in part of the neighbours' states, so its weight in the filled states and at the Fermi level can be too high.", "The f shell of La is empty in the free atom, so its count is mixed in from other states, and its weight in the filled states and at the Fermi level depends much on the projection.", "These states are calculated without spin–orbit coupling, which would split Au 5d."], "values": {"filled_shells": {"La 5d": {"electrons_per_atom": 2.2, "centre_eV": -1.85, "lower_mark_eV": -5.1, "upper_mark_eV": -0.2}, "La 4f": {"electrons_per_atom": 0.2, "centre_eV": -1.62, "lower_mark_eV": -5.1, "upper_mark_eV": -0.1}, "Ag 4d": {"electrons_per_atom": 9.7, "centre_eV": -5.04, "lower_mark_eV": -5.3, "upper_mark_eV": -4.7}, "Au 5d": {"electrons_per_atom": 9.5, "centre_eV": -4.88, "lower_mark_eV": -5.3, "upper_mark_eV": -4.3}}, "states_at_the_fermi_level_per_eV_per_atom": 0.77, "mean_states_per_eV_per_atom_in_ranges_from_the_fermi_level": {"−1.5 to 0 eV": 0.63, "−0.3 to 0 eV": 0.84, "0 to 0.3 eV": 1.03, "0 to 1.5 eV": 1.4}, "shares_at_the_fermi_level_percent": {"La 5d": 68, "La 4f": 8, "Ag 4d": 3, "Au 5d": 1, "the rest": 20}, "states_at_the_fermi_level_per_eV_per_atom_of_its_element": {"La 5d": 1.04, "La 4f": 0.12, "Ag 4d": 0.066, "Au 5d": 0.082}}, "structure": {"cell": {"a": 3.799, "c": 19.13}, "sites": [["La", "1a", 0, 0, 0], ["La", "2g", 0, 0, 0.2014], ["La", "2g", 0, 0, 0.404], ["Ag", "2h", 0.5, 0.5, 0.1006], ["Ag", "2h", 0.5, 0.5, 0.3], ["Au", "1d", 0.5, 0.5, 0.5]], "relaxed_in": "r²SCAN", "starting_structure": "a calculated one from the Alexandria database"}, "ground_state": {"method": "r²SCAN", "program": "our DFT code", "energy_above_hull_meV_per_atom": 19, "magnetic_order": "none"}, "notes_on_the_results": {"notes": ["Within 1.5 eV of the Fermi level the density of states, per eV and atom and averaged over about 0.1 eV, is highest (3.39) at the upper end of that range. Within 1.5 eV of the Fermi level it is lowest (0.21) at the lower end of that range."]}, "run_times": {"this_property": ["Our DFT code, r²SCAN single point with density of states (10 atoms, 243 k-points, 1,156-point k-mesh for the density of states): 25 s on 16 vCPUs (AMD EPYC)."]}}